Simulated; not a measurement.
{"formula": "K3Fe2Cl8", "space_group": "P-1", "property": "Bader charges", "method": {"name": "r²SCAN+U+rVV10 (U = 2.5 eV on Fe), with Bader's analysis of the density", "program": "our DFT code", "known_error": "In our tests on over 100 crystals, our DFT code's and VASP's mean charges of an element differed by 0.01 e in the median, and by about 0.3 e at most, in perchlorates, where our DFT code's match a calculation with all the electrons."}, "notes": ["A Bader charge is not an oxidation state: in a salt it's usually smaller, and in an alloy it also counts how the atoms share the space.", "Our own script averages the atoms' charges, and gives any maximum of the density on a bond between two like atoms of a non-metal or metalloid to those atoms.", "Electrons between the atoms, as in an electride, count as an atom's unless the density has a maximum there.", "The remaining notes are on the crystal's structure and ground state.", "r²SCAN+U+rVV10 can choose the wrong magnetic order, or give one to a crystal that really has none.", "With a U, an order of the d orbitals can distort a crystal far more than it really does."], "caution": "The crystal's structure or ground state is in some doubt; see the notes after the results.", "values": {"mean_charges_e": {"K": 0.88, "Fe": 1.49, "Cl": -0.7}, "mean_basin_volumes_Å3": {"K": 22.1, "Fe": 12.0, "Cl": 34.2}}, "structure": {"cell": {"a": 7.001, "b": 7.02, "c": 9.402, "alpha": 111.61, "beta": 90.11, "gamma": 119.56}, "sites": [["K", "1a", 0, 0, 0], ["K", "2i", 0.2005, 0.4011, 0.6009], ["Fe", "2i", 0.4086, 0.8142, 0.2198], ["Cl", "2i", 0.2071, 0.5263, 0.3047], ["Cl", "2i", 0.2189, 0.0096, 0.6898], ["Cl", "2i", 0.3204, 0.6387, 0.9571], ["Cl", "2i", 0.3252, 0.1033, 0.3108]], "relaxed_in": "r²SCAN+U+rVV10 (U = 2.5 eV on Fe)", "starting_structure": "a calculated one from the Alexandria database"}, "ground_state": {"method": "r²SCAN+U+rVV10", "program": "our DFT code", "energy_above_hull_meV_per_atom": 45, "magnetic_order": "antiferromagnetic", "kind_of_order_is_decided_in_this_method": false}, "notes_on_the_results": {"notes": ["The remaining notes are on the crystal's structure and ground state.", "The crystal's relaxation began in space group R-3m with 13 atoms in the primitive cell, and didn't keep that symmetry.", "The magnetic order is undecided, since the lowest states are too close to rank with confidence.", "The ground state's Fermi level lies less than 0.1 eV above a gap of about 1.6 eV, with 2 electrons between them for every 26 atoms, and less than 0.1 eV below a gap of about 1.6 eV, with 2 holes between them for every 26 atoms.", "The crystal comes out as a metal with its U, which suits insulators: a U favours moments, and an order of charges or orbitals that would open a gap can be missed."]}, "run_times": {"this_property": ["Our DFT code, r²SCAN+U+rVV10 single point with Bader charges (26 atoms, 140 k-points, spin-polarised): 3.1 min on 16 vCPUs (Intel Xeon)."]}}